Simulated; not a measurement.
{"formula": "Rb3NaNp2Te6", "space_group": "C2/m", "property": "magnetic ground state among collinear orders", "method": {"name": "r²SCAN+rVV10", "program": "dft", "known_error": "On compounds of Ce, Yb and the actinides in our tests, it told rightly whether a magnet has a net moment or is an antiferromagnet in 29 of 41, and gave moments to 30 of 43 that have no magnetic order."}, "notes": ["The moments are spins alone, and a site's is that within a sphere whose radius is about 0.4 of its atom's shortest bond.", "A label such as Te2 counts that element's sites, in the structure's order.", "The values with spin–orbit coupling rest on a further run, with no atom moved and the spins started along c. All the others leave it out. A small change in an actinide's spin doesn't show that the coupling matters little.", "A partly filled 5f shell has several states in r²SCAN, and a calculation can end in one that is up to 0.1 eV per atom above the lowest, with another gap and another ranking of the magnetic orders.", "The moments on neptunium are the spins alone, without the orbital moment, which opposes the spin and is usually as large or larger. The real moments on neptunium, and their order, may be quite different, or they may vanish.", "The fillings of the 5f orbitals in these states weren't compared, so some of the difference between them may not be a coupling of the spins.", "With moments on an open 5f shell, the gap in r²SCAN+rVV10 was typically one to two thirds of HSE06's in our tests, both without spin–orbit coupling, which may narrow them.", "With spin–orbit coupling a gap in r²SCAN+rVV10 is usually too narrow, so it needn't be nearer the real one than the gap without."], "caution": "Some of these results are doubtful; see the notes after them.", "values": {"magnetic_order": "antiferromagnetic", "kind_of_order_is_decided_in_this_method": true, "net_moment_μB_per_formula_unit": 0.0, "site_moments_μB": {"Np": [3.29, -3.29], "Te2": [0.08, -0.08, 0.0]}, "with_spin_orbit": {"sizes_of_spin_moments_μB": {"Np": 3.1}}, "without_it_on_the_same_k_points": {"sizes_of_spin_moments_μB": {"Np": 3.29}}, "list_of_orders": [{"order": "the ground state's order (spins opposed in half of the Np–Np pairs at 4.53 Å, all at 4.57 Å and all at 8.86 Å)", "energy_meV_per_magnetic_atom": -22}, {"order": "spins opposed in half of the Np–Np pairs at 4.53 Å, all at 4.57 Å and none at 8.86 Å", "energy_meV_per_magnetic_atom": -22}, {"order": "spins opposed in none of the Np–Np pairs at 4.53 Å, none at 4.57 Å and all at 8.86 Å", "energy_meV_per_magnetic_atom": -0.3}, {"order": "parallel spins", "energy_meV_per_magnetic_atom": 0}, {"order": "spins opposed in all of the Np–Np pairs at 4.53 Å, none at 4.57 Å and all at 8.86 Å", "energy_meV_per_magnetic_atom": 121}]}, "structure": {"cell": {"a": 7.925, "b": 13.712, "c": 8.767, "beta": 107.39}, "sites": [["Rb", "2a", 0, 0, 0], ["Rb", "4g", 0, 0.3427, 0], ["Na", "2d", 0, 0.5, 0.5], ["Np", "4h", 0, 0.1677, 0.5], ["Te", "4i", 0.2142, 0, 0.698], ["Te", "8j", 0.2449, 0.3231, 0.7037]], "relaxed_in": "r²SCAN+rVV10", "starting_structure": "a calculated one from the Alexandria database"}, "ground_state": {"method": "r²SCAN+rVV10", "program": "dft", "energy_above_hull_meV_per_atom": 27}, "notes_on_the_results": {"notes": ["By their coarse meshes of k-points, the list's energies can be several meV off.", "Spins are opposed in half of the Np–Np pairs at 4.56 Å and in all at 4.60 Å. The spins form (1 1 −1) layers 2.0 to 4.0 Å apart, two up and two down.", "This is the lowest state found from 12 collinear starts. The list's distances and energies, per Np, are from rougher runs with fewer k-points, on the structure relaxed from parallel spins. With the two compared states relaxed and with the full k-points, this state lies 29 meV per Np below parallel spins. The list leaves out further states, from +29 up. In the list, the state at 0 is a metal.", "The ground state's band edges weren't searched for again with spin–orbit coupling, so its gap with that may be too wide."]}}